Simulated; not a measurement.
{"series": "The residual resistivity of TiSi2 (C54) with W on sites of Ti", "what_changes": "their number", "about": "These values are gathered from the members' own records, and the series may have further members that aren't given here. A pair of members is compared in the methods that have both. The methods disagree on it if two put it in opposite orders, each by more than any stated margin, and it's otherwise too close to tell if one is within that margin. Signs are counted likewise. A percentage is null where the mean size is within the margin. Agreement between methods doesn't show that they're right.", "quantities": [{"quantity": "the residual resistivity, in µΩ·cm", "methods_and_checks": ["The Kubo–Greenwood formula on plane-wave DFT in VASP, with our own extrapolation from an added scattering rate η to none, in three random supercells of about 200 sites, with their atoms at rest after relaxations by a learned potential and then PBEsol. The cells' scatter leaves a value unsure by several per cent or more, in all the methods alike, so close members' order is unsure. We didn't calculate whether a crystal would hold so much disorder. We compared about 680 of our results with about 3 defects for each 100 sites, in PBEsol, with the dilute limit by another method and program, which they needn't match exactly. In hosts with ample carriers, about 530 defects with no spin gave a median of 0.99 times that limit, with four fifths between 0.78 and 1.22 times, and all between 0.3 and 2.5. Another 70 weak scatterers, whose limit is under 5 µΩ·cm, gave 0.8 to 2.3 times, and 34 that were run with spin 0.2 to 1.9. In semimetals and other hosts with few carriers, 46 gave 0.1 to 3.3 times. That leaves out the cases that we call unresolved and ten whose guests lay in another place, and no larger amount was compared. The functionals share these errors, so their spread is no bound on them. This method narrowly passed its lab check on crystals. r²SCAN (or PBEsol, for three with moments) was off by a factor of 1.32 on average, where our limit for passing is 1.35, against the measured residual resistivities of 21 crystals with 2 to 26% of vacancies or solutes. It gave 0.6 to 1.3 times the measured value, but 3.5 times for one nitride whose perfect crystal is unstable. It put in the right order all ten pairs that differ only in amount, and whose measured values differ by over 20%. None had interstitials or exchanged atoms, and none was of NiAl, TiN, Ru, Mo, Rh or Ir."], "members": [{"member": "2.9 for each 100 of all its sites, which is 9% of its Ti sites", "note": "In r²SCAN, PBEsol and LDA a higher range of η moves the value by over 20%.", "r²SCAN": 16.5, "PBEsol": 16.4, "LDA": 16.4}, {"member": "6.2 for each 100 of all its sites, which is 19% of its Ti sites", "note": "In r²SCAN, PBEsol and LDA a higher range of η moves the value by over 20%.", "r²SCAN": 36.6, "PBEsol": 35.5, "LDA": 35.5}, {"member": "11.9 for each 100 of all its sites, which is 36% of its Ti sites", "r²SCAN": 85.2, "PBEsol": 80.6, "LDA": 80.1}], "agreement": {"margin": 2.0, "all methods": {"on_each_member's_sign": {"agree": 3, "disagree": 0}, "on_each_pair's_order": {"agree": 3, "disagree": 0}}, "PBEsol against r²SCAN": {"on_each_member's_sign": {"agree": 3, "disagree": 0}, "on_each_pair's_order": {"agree": 3, "disagree": 0}, "mean_difference": -1.93, "mean_absolute_difference_as_percent_of_the_mean_size": 4.2, "mean_absolute_difference_in_changes_between_members_as_percent_of_their_mean_size": 6.6}, "LDA against r²SCAN": {"on_each_member's_sign": {"agree": 3, "disagree": 0}, "on_each_pair's_order": {"agree": 3, "disagree": 0}, "mean_difference": -2.1, "mean_absolute_difference_as_percent_of_the_mean_size": 4.6, "mean_absolute_difference_in_changes_between_members_as_percent_of_their_mean_size": 7.3}}}]}